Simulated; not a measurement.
{"formula": "Mg2GaAl", "space_group": "C2/m", "property": "Bader charges", "method": {"name": "r²SCAN, with Bader's analysis of the density", "program": "our DFT code", "known_error": "In our tests on over 100 crystals, our DFT code's and VASP's mean charges of an element differed by 0.01 e in the median, and by about 0.3 e at most, in perchlorates, where our DFT code's match a calculation with all the electrons."}, "notes": ["A Bader charge is not an oxidation state: in a salt it's usually smaller, and in an alloy it also counts how the atoms share the space.", "Our own script averages the atoms' charges, and gives any maximum of the density on a bond between two like atoms of a non-metal or metalloid to those atoms.", "Electrons between the atoms, as in an electride, count as an atom's unless the density has a maximum there."], "values": {"mean_charges_e": {"Mg": 1.5, "Ga": -1.73, "Al": -1.27}, "mean_basin_volumes_Å3": {"Mg": 6.8, "Ga": 31.8, "Al": 29.3}}, "structure": {"cell": {"a": 9.353, "b": 4.234, "c": 8.526, "beta": 117.77}, "sites": [["Mg", "2a", 0, 0, 0], ["Mg", "2c", 0, 0, 0.5], ["Mg", "4i", 0.4866, 0, 0.2423], ["Ga", "4i", 0.2538, 0, 0.8606], ["Al", "4i", 0.2483, 0, 0.3814]], "relaxed_in": "r²SCAN", "starting_structure": "a calculated one from the Alexandria database"}, "ground_state": {"method": "r²SCAN", "program": "our DFT code", "energy_above_hull_meV_per_atom": 55, "magnetic_order": "none"}, "run_times": {"this_property": ["Our DFT code, r²SCAN single point with Bader charges (8 atoms, 576 k-points): 8 s on 16 vCPUs (AMD EPYC)."]}}